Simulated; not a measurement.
{"formula": "TmPdSn", "space_group": "P-62m", "property": "Mössbauer parameters", "of": {"nucleus": "119Sn"}, "method": {"name": "r²SCAN", "program": "our DFT code", "known_error": "In our tests its isomer shifts missed 27 measured ones by 0.12 mm/s on average, and its splittings were typically a quarter off, and too large for tin(II)."}, "notes": ["The parameters are for atoms at rest. Velocities are for the γ ray of 23.87 keV. The splitting has the sign of eQVzz, for the excited level's tabulated quadrupole moment Q of −132 mb (Stone, IAEA, INDC(NDS)-0833, 2021).", "The isomer shift is against CaSnO₃ or SnO₂, from the density at the nucleus by a straight line that is fitted to the measured shifts of 27 sites. How well it ranks similar crystals hasn't been tested. Any hyperfine field from the 4f moments of Tm is left out.", "Spin–orbit coupling is left out, which can move the gradients at and beside Sn. In our tests it moved some heavy elements' by next to nothing, and Bi's in Bi₂Se₃ by over half.", "The remaining notes are on the crystal's structure and ground state.", "Tm is calculated as trivalent, with its 4f electrons held in the core, so their moment and levels are left out. Its PAW file is pslibrary's, regenerated with an added f projector that was set by agreement with VASP.", "The ground state's values with spin–orbit coupling are our DFT code's without it, plus the changes that VASP finds in r²SCAN, since our DFT code can't add it with our PAW files that hold 4f electrons in the core."], "caution": "The crystal's structure or ground state is in some doubt; see the notes after the results.", "structure": {"cell": {"a": 7.438, "c": 3.946}, "sites": [["Tm", "3f", 0.406, 0, 0], ["Pd", "1a", 0, 0, 0], ["Pd", "2d", "1/3", "2/3", 0.5], ["Sn", "3g", 0.7403, 0, 0.5]], "relaxed_in": "r²SCAN", "starting_structure": "a calculated one from the Materials Project"}, "values": {"sites": {"Sn": {"isomer_shift_mm_per_s": 1.67, "quadrupole_splitting_mm_per_s": -0.78, "Vzz_1e21_V_per_m2": 8.78, "asymmetry": 0.7, "Vzz_axis": "at right angles to c"}}}, "ground_state": {"method": "r²SCAN", "program": "our DFT code", "energy_above_hull_meV_per_atom": 0, "magnetic_order_without_4f_moments": "none"}, "notes_on_the_results": {"notes": ["By Löwdin's projections, Sn's valence shell holds 1.32 s and 3.02 p electrons, of which the p orbital along the axis of Vzz holds 0.91 electrons, and the two across it 1.05 each on average. These counts move charge from anions to cations, so they compare only between sites with like neighbours, and to about 0.03 electron. In our tests an imbalance of under 0.2 electron followed the gradient poorly. In a few test crystals an s electron was worth about +3.6 mm/s of shift, and a p electron −0.4.", "The remaining notes are on the crystal's structure and ground state.", "Learned potentials relaxed some other structures of this formula and put them higher, and DFT didn't calculate them, so one may still be lower."]}, "run_times": {"this_property": ["Our DFT code, r²SCAN single point with electric field gradients (9 atoms, 2,541 k-points): 23 s on 16 vCPUs (AMD EPYC).", "Our DFT code, r²SCAN single point with electric field gradients (9 atoms, 1,296 k-points): 49 s on 4 vCPUs (AMD EPYC).", "Our DFT code, r²SCAN single point (9 atoms, 637 k-points): 56 s on 4 vCPUs (AMD EPYC).", "Together these used 13 vCPU-minutes."]}}